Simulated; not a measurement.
{"formula": "C18H9F4NO2", "space_group": "P-1", "property": "effective masses", "method": {"name": "r²SCAN+rVV10 without spin–orbit coupling or phonons, as the bare bands' conductivity masses, averaged over each edge's carriers at 300 K", "program": "The DFT code and BoltzTraP2 26.3.1"}, "notes": ["A carrier's mass is the harmonic mean over directions.", "The distance to the next band is the least at one k-point, among the states within 0.1 eV of the edge.", "A density-of-states mass gives the effective density of states at 300 K, and can lie under the conductivity mass where a band isn't parabolic.", "Values are capped at 50 mₑ. A heavier mass is only rough, and the interpolation's noise can make it far too light.", "Coordinates of k are in the reciprocal axes of the conventional cell."], "caution": "The crystal's structure or ground state is in some doubt; see the notes after the results.", "structure": {"cell": {"a": 6.158, "b": 9.75, "c": 11.966, "alpha": 84.62, "beta": 87.99, "gamma": 73.68}, "sites": [["C", "2i", -0.0057, 0.1935, 0.0636], ["C", "2i", 0.0064, 0.5916, 0.6775], ["C", "2i", 0.0318, 0.0593, 0.677], ["C", "2i", 0.0512, 0.0772, 0.144], ["C", "2i", 0.0717, 0.4895, 0.7682], ["C", "2i", 0.0996, 0.2522, 0.5519], ["C", "2i", 0.0997, 0.9468, 0.7704], ["C", "2i", 0.1004, 0.7329, 0.5062], ["C", "2i", 0.1652, 0.15, 0.6421], ["C", "2i", 0.1683, 0.6257, 0.6032], ["C", "2i", 0.169, 0.9259, 0.3799], ["C", "2i", 0.2228, 0.7136, 0.9371], ["C", "2i", 0.2345, 0.8232, 0.4693], ["C", "2i", 0.2992, 0.4186, 0.7859], ["C", "2i", 0.3136, 0.8504, 0.7739], ["C", "2i", 0.3781, 0.7381, 0.8571], ["C", "2i", 0.397, 0.5552, 0.6235], ["C", "2i", 0.4619, 0.4515, 0.713], ["H", "2i", 0.0552, 0.5352, 0.1748], ["H", "2i", 0.1713, 0.3526, 0.3344], ["H", "2i", 0.2013, 0.3253, 0.529], ["H", "2i", 0.2715, -0.0018, 0.3559], ["H", "2i", 0.3172, 0.1439, 0.6877], ["H", "2i", 0.3505, 0.338, 0.8557], ["H", "2i", 0.3883, 0.8163, 0.5133], ["H", "2i", 0.3605, 0.6039, 0.2741], ["H", "2i", 0.4752, 0.4208, 0.4334], ["O", "2i", 0.2687, 0.8452, 0.1356], ["O", "2i", 0.4368, 0.014, 0.115], ["N", "2i", 0.2691, 0.971, 0.1313], ["F", "2i", 0.1361, 0.2135, 0.9819], ["F", "2i", 0.282, 0.6055, 0.0157], ["F", "2i", 0.4108, 0.3446, 0.14], ["F", "2i", 0.4691, 0.8616, 0.6954]], "relaxed_in": "r²SCAN+rVV10", "starting_structure": "a measured one from the Crystallography Open Database"}, "values": {"electron_mass_mₑ": "over 50", "electron_masses_by_direction_mₑ": {"at 27° from a": "over 50", "at 8° from [1−11]": "over 50", "at 15° from [011]": "over 50"}, "electron_density_of_states_mass_mₑ": 13, "effective_density_of_conduction_states_at_300_K_per_cm3": 1.2e+21, "conduction_bottom_at": "zone-boundary point k = (0, 0.5, 0)", "distance_to_the_next_conduction_band_eV": 0.08, "hole_mass_mₑ": 7.5, "hole_masses_by_direction_mₑ": {"at 6° from b": 3.2, "at 5° from c": 14, "at 6° from the normal to the bc plane": "over 50"}, "hole_density_of_states_mass_mₑ": 7.8, "effective_density_of_valence_states_at_300_K_per_cm3": 5.5e+20, "valence_top_at": "zone-boundary point k = (0.5, 0, 0.5)", "distance_to_the_next_valence_band_eV": 0.25}, "ground_state": {"method": "r²SCAN+rVV10", "program": "dft", "energy_above_hull_meV_per_atom": 424, "magnetic_order": "none"}, "notes_on_the_results": {"notes": ["Electrons, whose edge lies at the zone-boundary point k = (0, 0.5, 0): 53 mₑ at 27° from a, 58 at 8° from [1−11] and 130 at 15° from [011], with a harmonic mean of 68. Their density-of-states mass, with all bands and valleys, is 13.4 mₑ. At the edge's own wavevector, the next band lies 0.31 eV higher. Among the states within 0.1 eV of the edge, that vertical distance falls to about 0.08 eV.", "Holes, whose edge lies at the zone-boundary point k = (0.5, 0, 0.5): 3.21 mₑ at 6° from b, 13.6 at 5° from c and 64 at 6° from the normal to the bc plane, with a harmonic mean of 7.49. Their density-of-states mass, with all bands and valleys, is 7.81 mₑ. At the edge's own wavevector, the next band lies 0.45 eV lower. Among the states within 0.1 eV of the edge, that vertical distance falls to about 0.25 eV.", "The remaining notes are on the crystal's structure and ground state.", "Its volume ends 6% smaller than in the measured structure from which it began. The calculation leaves out thermal and zero-point expansion.", "In our tests on crystals of molecules, so narrow a gap in r²SCAN+rVV10 was typically 25 to 40% narrower than HSE06's, which may itself be too narrow."], "on_the_method": {"known_error": "We have no test on crystals of molecules or on bands as narrow as its electrons' and holes', whose masses depend strongly on the functional, and whose real carriers often hop as small polarons."}}, "run_times": {"this_property": ["r²SCAN+rVV10 single point with band energies, 4 runs (68 atoms, 16 k-points): from 34 s (bands at 52 k-points) to 3.0 min (bands at 320 k-points) on 16 vCPUs (Intel Xeon), summing to 7.3 min.", "BoltzTraP2, band interpolation and Boltzmann transport (68 atoms, 4 bands, 311 irreducible k-points): 2 s on 4 vCPUs (AMD EPYC).", "Together these used 2.0 vCPU-hours."]}}